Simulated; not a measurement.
{"formula": "NaSmSe2", "space_group": "R-3m", "property": "point defect", "of": {"defect": "Mg on Sm's site"}, "method": {"name": "r²SCAN+rVV10 supercell at one k-point, searched from several starting structures in PBEsol, corrected for its size, and set against HSE06's band edges", "program": "VASP 6.6.1, with our DFT code for the band edges and the permittivity, and pydefect 0.10.1 for the correction", "known_error": "Twenty-four acceptors' levels were 0.26 eV from measured ones on average, and mostly too deep, and localised holes were up to 0.8 eV too deep; formation energies were 0.5 eV off for Schottky and Frenkel pairs, nearly all in halides, and a like calculation of neutral oxygen vacancies was 0.8 eV off."}, "notes": ["Charges from +1 to −1 were calculated, in a supercell of 48 atoms whose images lie 11.1 Å apart. There, at one mean-value k-point, away from Γ, VASP relaxed nine defect structures with PBEsol, and then, with r²SCAN+rVV10, the best at each charge that the defect held. A relaxation stops, often at its first step in the second functional, once it is predicted to gain under 4 meV more in the first or 8 meV in the second, and that gain is counted. One that runs out of steps may have up to 50 meV left. The size correction (after Kumagai and Oba) uses a static permittivity of 9.2 to 16.2 by axis.", "The competing phases have Sm only as trivalent, so a real phase with another valence could raise the defect's least cost.", "The remaining notes are on the crystal's structure and ground state.", "Sm is calculated as trivalent, with its 4f electrons held in the core, so their moment and levels are left out. Its PAW file is pslibrary's, regenerated with an added f projector that was set by agreement with VASP.", "Sm's empty 4f level may really lie below the conduction band, and narrow the gap.", "The gap in r²SCAN+rVV10 is usually too narrow, unless a real 4f level lies inside it."], "caution": "Some of these results are doubtful; see the notes after them.", "structure": {"cell": {"a": 4.191, "c": 20.617}, "sites": [["Na", "3a", 0, 0, 0], ["Sm", "3b", 0, 0, 0.5], ["Se", "6c", 0, 0, 0.2458]], "relaxed_in": "r²SCAN+rVV10", "starting_structure": "a calculated one from the Materials Project"}, "values": {"host_band_gap_eV": 2.54, "stable_charges": [1, 0, -1], "transition_levels": [{"charges": "+1/0", "above_valence_band_eV": null, "below_conduction_band_eV": null}, {"charges": "0/-1", "above_valence_band_eV": 0.39, "below_conduction_band_eV": 2.15}], "formation_energy_with_fermi_level_at_valence_band_top_eV": {"+1": 0.87, "0": 0.91, "-1": 1.3}, "formation_energy_with_fermi_level_in_mid_gap_eV": 0.03, "growth_for_these_energies": {"favours_the_defect": "most", "chemical_potentials_from_elements_at_0_K_eV": {"Mg": -2.86, "Sm": -5.85}, "in_equilibrium_with": ["solid MgSe from the Materials Project", "solid Na₂Se₃ (structure by analogy)", "solid Na₂Mg₂Se₃ from Alexandria"]}, "unpaired_electrons_outside_4f_shells": {"+1": 0, "0": 1, "-1": 0}, "capture_of_a_carrier": {"charge_before": 0, "captures": "electron", "zero_phonon_line_eV": 2.15, "relaxation_energy_eV": 0.54, "mean_phonon_energy_meV": 19, "huang_rhys_factor": 28.8, "classical_barrier_to_nonradiative_capture_eV": 1.19, "emission_peak_if_radiative_eV": 1.61, "emission_width_at_300_K_eV": 0.4}}, "ground_state": {"method": "r²SCAN+rVV10", "program": "our DFT code", "energy_above_hull_meV_per_atom": 0, "magnetic_order_without_4f_moments": "none"}, "notes_on_the_results": {"notes": ["Aligned by the mean electrostatic potential, HSE06's valence-band top lies 0.27 eV below r²SCAN+rVV10's, and its conduction-band bottom 0.17 eV above r²SCAN+rVV10's, whose gap is 2.10 eV with the supercell's settings. The 4f electrons of Sm are held in the core, so any band edge, level or trapping that they would bring is left out. Unless it is said below, a deep level stays put while those edges move, so its depth changes by that edge's shift.", "The level (+1/0) isn't settled, since if the localised hole comes out too deep, it comes out too near the valence band. The crossing (+1/−1) doesn't depend on that, and lies 0.21 eV above the valence-band top. At the level (0/−1) the hole is localised on a pair of Se that were 3.99 Å apart, though it is at the point of spreading. Its energy is taken from the orbital that it empties, in the distorted cell with that orbital filled, since r²SCAN would spread it out, and moves with the valence-band top from r²SCAN to HSE06.", "At a charge of −1, it has 6 Se at 2.85 Å, where Sm had 6 Se at 2.92 Å. At a charge of +1, it has 6 Se at 2.60 to 2.95 Å, where Sm had 6 Se at 2.92 Å, and lies 0.5 Å off the site, and 2 Se atoms have moved 0.8 Å towards the defect's site, and two Se have formed a bond of 2.47 Å. At a charge of 0 the defect has the localised hole. It is shared by two Se, which close from 3.99 to 3.59 Å and hold 34% and 32% of its orbital.", "At a charge of 0 the defect can capture an electron from the conduction-band bottom, which frees 2.15 eV. The atoms then move, by 3.9 amu^½ Å in mass-weighted distance, and give 0.54 eV to phonons, so the emission peaks at 1.61 eV. Of that relaxation, 0.17 eV is the correction for the cell's size, mostly for the ions' polarisation beyond it. The motion and its forces are only those within the cell. By the forces that set off that motion, the phonons' mean energy is 19 meV, and so the Huang–Rhys factor is 29. That makes the band 0.24 eV wide at half its height in the cold, and 0.40 eV at 300 K. The two states' parabolas cross 1.2 eV up, which is the classical barrier to capture without light. Any error in HSE06's gap passes into these energies. Stiff modes rule the phonons' mean energy, so the Huang–Rhys factor is a lower bound. In our tests in GaN, this method's emission peaks were 0.15 to 0.9 eV too low.", "These numbers aren't settled, and are only for information. Counted from the valence-band top, the runs put the level (+1/0) at 0.04 eV.", "With the Fermi level less than 1.24 eV below the conduction-band bottom its energy is below zero, so it would form until it had pushed the Fermi level back.", "The charge 0 is stable by only 0.18 eV, which is within this method's error, so it may not be stable at all. This Mg has no valence electron left to give once the defect's charge is −1, so at +1 the further holes are on the host's atoms. Only the nearest neighbours are listed, so longer bonds may be left out. HSE06 often makes so wide a gap too narrow, by a few tenths of an eV or, in the widest, by over 2 eV, so levels may lie further from one edge or both than is given, and one just inside the true gap may be missed. The edges' error also passes into the formation energies of charged states, and of those with a shallow or localised carrier.", "The remaining notes are on the crystal's structure and ground state.", "An estimate puts this formula's other structure higher. It rests on a stored DFT result in VASP's r²SCAN+rVV10, shifted by a fit to the scale of our DFT code's r²SCAN+rVV10. Only the shift depends on a structure that a learned potential relaxed."]}, "run_times": {"this_property": ["Our DFT code, r²SCAN single point, 2 runs (4 atoms): 6 s (108 k-points) and 8 s (392 k-points) on 4 vCPUs (AMD EPYC).", "Our DFT code, r²SCAN single point with band energies, 3 runs (4 atoms): from 5 s (196 k-points, bands at 4 k-points) to 9 s (108 k-points, bands at 68 k-points) on 4 vCPUs (AMD EPYC), summing to 20 s.", "Our DFT code, HSE06 single point with band energies (4 atoms, 108 k-points, bands at 1 k-point): 18 s on 16 vCPUs (AMD EPYC).", "Our DFT code, r²SCAN DFPT Γ-point phonons, permittivity and Born charges with their ground state (4 atoms, 196 k-points, 256-point k-mesh for the field's response in a reduced basis, 1,944-point k-mesh for the sum of the electric susceptibility): 4.8 min on 4 vCPUs (AMD EPYC).", "pydefect, finite-size charge corrections, 12 runs: 2 to 4 s each on 4 vCPUs (AMD EPYC), summing to 34 s.", "Its runs, timed or not, include those on the perfect crystal, and any on an element, but not those behind its hull of competing phases."]}}